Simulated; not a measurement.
{"formula": "Sm3Ga", "space_group": "Pm-3m", "property": "relaxed structure and formation energy", "method": {"name": "r²SCAN", "program": "our DFT code", "known_error": "On compounds of trivalent lanthanides with 4f in the core in our tests, it missed measured volumes by 1.5% and five formation enthalpies by 0.1 eV per atom on average. Its competing phases and elements may have used one too. Put on one zero, their energies agreed within 0.13 meV per atom in nine of ten, but about one magnetic run in fifty ended in another state."}, "notes": ["A learned potential took the relaxation's first steps, and DFT finished it. No distortion of lower symmetry was looked for, except any that an order of spins or orbitals brings, so the crystal may be unstable against one.", "The hull is built from a list of measured and predicted phases of these elements, in the same method. Most of those were relaxed by a learned potential and then loosely by DFT, which in a few left the potential's cell as it was.", "The states at the Fermi level are averaged over about 0.1 eV.", "A real form can lie above another if it is made at high pressure or temperature. DFT can also misrank two forms, as r²SCAN puts rutile above anatase, and hcp Co above bcc.", "Sm is calculated as trivalent, with its 4f electrons held in the core, so their moment and levels are left out. Its PAW file is pslibrary's, regenerated with an added f projector that was set by agreement with VASP."], "values": {"formation_energy_eV_per_atom": -0.288, "energy_above_hull_meV_per_atom": 87, "band_gap_eV": 0.0, "states_at_fermi_level_per_eV_per_atom": null, "unenhanced_sommerfeld_coefficient_mJ_per_K2_per_mol_of_atoms": null, "density_g_per_cm3": 7.92, "volume_Å3_per_atom": 27.3, "magnetic_order_without_4f_moments": null, "dimensions_of_bonding": 3, "is_polar": false, "nearest_neighbours_Å": {"Sm–Ga": 3.38, "Sm–Sm": 3.38}, "neighbours": {"Sm": "8 Sm at 3.38 Å and 4 Ga at 3.38 Å [cuboctahedron]", "Ga": "12 Sm at 3.38 Å [cuboctahedron]"}, "lowest_mixture_of_other_formulas": [{"formula": "Sm3Ga2", "space_group": "I4/mcm", "share_of_atoms": 0.625, "formation_energy_eV_per_atom": -0.599, "structure_is_from": "the Materials Project"}, {"formula": "Sm", "share_of_atoms": 0.375}], "energy_above_that_mixture_meV_per_atom": 87}, "structure": {"cell": {"a": 4.78}, "sites": [["Sm", "3c", 0, 0.5, 0.5], ["Ga", "1a", 0, 0, 0]], "relaxed_in": "r²SCAN", "before_relaxation": {"source": "a calculated one from the Materials Project", "space_group": "Pm-3m", "cell": {"a": 4.806}, "sites": [["Sm", "3c", 0, 0.5, 0.5], ["Ga", "1a", 0, 0, 0]]}}, "notes_on_the_results": {"notes": ["The formation energy is relative to rhombohedral Sm (with weak antiferromagnetic 5d moments in r²SCAN; another order or stacking of that metal may lie slightly lower) and α-Ga.", "Another structure of this formula, one from Alexandria in space group Immm, lies 31 meV per atom below the crystal. That structure has a formation energy of −0.319 eV per atom and 29.0 Å³ per atom, and is listed with 4 atoms in its primitive cell. On its own mesh of k-points, that structure's gap is zero in r²SCAN.", "The relaxed crystal is itself among the listed phases, one from the Materials Project, and the Materials Project or the COD lists a sample in its space group.", "Formation energies here have false steps from one lanthanide to the next. The energy above the hull mostly cancels these steps. These calculations overstate the lanthanides' contraction. In our r²SCAN tests against measured cells, insulators' volumes were typically 2% too large with Pr or Nd and 1 to 2% too small with Dy to Tm, against 0.5% too large with Y, La or Lu.", "Weak moments appear on a coarse mesh of k-points, but not on the finest.", "Its lanthanide's own metal may have a lower magnetic order or stacking than we have counted, which could raise the energy above the hull slightly.", "In r²SCAN the crystal came out without moments, but a metal with much Sm can have a lower state with weak 5d moments, as the element has. Its formation energy, and any height above the hull, would then be slightly too high."]}, "run_times": {"relaxation_and_ground_state": ["Our DFT code, r²SCAN single point, 13 runs: from 8 s (4 atoms, 500 k-points, light settings) to 26 s (8 atoms, 216 k-points, spin-polarised, light settings) on 4 vCPUs (AMD EPYC), summing to 3.5 min.", "Our DFT code, r²SCAN relaxation, 3 runs (4 atoms): from 18 s to 22 s (both of those: 500 k-points, spin-polarised, 2 steps) on 4 vCPUs (AMD EPYC), summing to 61 s.", "Our DFT code, r²SCAN relaxation, 2 runs (4 atoms, 2,048 k-points, spin-polarised, 4 steps): 16 to 17 s each on 16 vCPUs (AMD EPYC).", "Our DFT code, r²SCAN single point with band energies (4 atoms, 500 k-points, bands at 85 k-points): 12 s on 4 vCPUs (AMD EPYC).", "Together these used 27 vCPU-minutes."]}}